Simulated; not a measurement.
{"formula": "As2O3", "space_group": "P4_2/n", "property": "one free layer's structure and bands, and the energy to peel it off the crystal", "method": {"name": "r²SCAN+rVV10, with HSE06 for the gap that is marked so", "program": "dft", "known_error": "In our tests its exfoliation energies lay within the wide scatter of measurements for three crystals and 35% under the one measurement for a fourth, the gaps of 11 monolayers were on average a fifth narrower than tunnelling spectra give on a substrate (which itself narrows them), and the ionisation energies of three dichalcogenides were within 0.15 eV of the usual values on a substrate, so that with the narrow gaps their affinities came out 0.4 to 0.6 eV too large, while wide-gap BN's ionisation energy was 1.5 eV too small. Those tests were all without HSE06."}, "notes": ["Energies are for each Å² that the layer has in the crystal.", "The layer's values leave out spin–orbit coupling.", "The shortest contact between the crystal's layers is O–O.", "The layer was relaxed with about 14 Å of vacuum between its images, keeping its symmetry, and wasn't tested for distortions or unstable vibrations. Its cell is converged to about 0.3% by its stress, with any steps made between relaxations in fixed cells.", "The space group and the ground state are the bulk crystal's, as are the sizes of the errors in the later notes, though their warnings about the method hold for the layer too.", "The remaining notes are on the crystal's structure and ground state.", "The gap in r²SCAN+rVV10 is typically 20 to 30% too narrow, by our tests."], "caution": "Some of these results are doubtful; see the notes after them.", "values": {"exfoliation_energy_meV_per_Å2": 12.8, "exfoliation_energy_meV_per_atom": 61, "exfoliation_energy_without_relaxing_the_layer_meV_per_Å2": 18.7, "layer_band_gap_eV": 4.4, "layer_gap_is_direct": true, "layer_valence_top_at": "Γ", "layer_conduction_bottom_at": "Γ", "layer_band_gap_hse06_eV": 5.21, "layer_ionisation_energy_eV": 6.65, "layer_electron_affinity_eV": 2.24, "layer_magnetic_order": "none", "layer_thickness_between_outermost_nuclei_Å": 1.51, "layer_strain_when_freed_percent": -2.2, "layer_spacing_in_the_crystal_Å": 3.6, "shortest_contact_between_layers_Å": 2.87}, "structure": {"free_layer": {"layer_group_in_its_standard_setting": "p-4", "cell": {"a": 6.734, "b": 6.734, "gamma": 90.0}, "columns": ["element", "x", "y", "height_Å"], "atoms": [["As", 0.28, 0.9304, -0.748], ["As", 0.72, 0.0696, -0.748], ["As", 0.0696, 0.28, 0.748], ["As", 0.9304, 0.72, 0.748], ["O", 0.1613, 0.1686, -0.757], ["O", 0.8387, 0.8314, -0.757], ["O", 0.0, 0.5, -0.144], ["O", 0.5, 0.0, 0.144], ["O", 0.1686, 0.8387, 0.757], ["O", 0.8314, 0.1613, 0.757]], "relaxed_in": "r²SCAN+rVV10"}, "bulk_crystal": {"origin_choice": 2, "cell": {"a": 6.888, "c": 7.193}, "sites": [["As", "8g", 0.0171, 0.7129, 0.1196], ["O", "4e", 0.75, 0.25, 0.2765], ["O", "8g", 0.0587, 0.4051, 0.6682]], "relaxed_in": "r²SCAN+rVV10", "starting_structure": "a calculated one from the Alexandria database"}}, "ground_state": {"method": "r²SCAN+rVV10", "program": "dft", "energy_above_hull_meV_per_atom": 43, "magnetic_order": "none"}, "notes_on_the_results": {"notes": ["Where the edges lie is less sure than the gap, since other valleys may come close.", "In HSE06, by the DFT code, at the same positions and without spin–orbit coupling, the layer's gap is 5.21 eV, direct or nearly so. The crystal's gap in HSE06 is 4.70 eV.", "The remaining notes are on the crystal's structure and ground state.", "The crystal's relaxation moved far from the starting structure.", "The crystal lies 43 meV per atom above another structure of this formula, a measured one (COD 9009693) in space group P2_1/c."]}, "run_times": {"this_property": ["r²SCAN+rVV10 single point, 3 runs: from 20 s (10 atoms, 16 k-points, cell with vacuum) to 23 s (20 atoms, 4×4×4 k-mesh) on 4 vCPUs (Intel Xeon), summing to 64 s.", "r²SCAN+rVV10 single point, 10 runs (20 atoms, 4×4×4 k-mesh): 8 to 18 s each on 16 vCPUs (Intel Xeon), summing to 2.0 min.", "r²SCAN+rVV10 relaxation in a fixed cell (10 atoms, 16 k-points, cell with vacuum, 7 steps): 9 s on 16 vCPUs (Intel Xeon).", "r²SCAN+rVV10 relaxation in a fixed cell, 3 runs (10 atoms, 16 k-points, cell with vacuum): from 29 s (4 steps) to 38 s (7 steps) on 4 vCPUs (Intel Xeon), summing to 1.7 min.", "r²SCAN+rVV10 single point with band energies (10 atoms, 16 k-points, bands at 25 k-points, cell with vacuum): 14 s on 16 vCPUs (Intel Xeon).", "r²SCAN+rVV10 single point with band energies (10 atoms, 16 k-points, bands at 7 k-points, cell with vacuum): 22 s on 4 vCPUs (Intel Xeon).", "HSE06 single point with band energies, 2 runs: 15 s (10 atoms, 8 k-points, bands at 1 k-point, cell with vacuum) and 32 s (20 atoms, 3×3×3 k-mesh, bands at 2 k-points) on 16 vCPUs (Intel Xeon).", "Together these used 64 vCPU-minutes."]}}